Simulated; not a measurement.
{"formula": "ScHf2Pd4Si4", "space_group": "Immm", "property": "electric field gradients and quadrupole couplings", "method": {"name": "r²SCAN", "program": "our DFT code", "known_error": "In our tests on 74 crystals, 83 quadrupole couplings of various elements lay typically 10% from the measured ones, and within 25% four times in five, though small ones can be far off."}, "notes": ["The gradients are for atoms at rest. Vzz is the tensor's principal value of largest size. A coupling is the size of eQVzz/h, for the isotope's tabulated quadrupole moment Q (Stone, IAEA, INDC(NDS)-0833, 2021). A site's number counts its element's sites in the structure's order.", "Spin–orbit coupling is left out, which can move the gradients at and beside Hf. In our tests it moved some heavy elements' by next to nothing, and Bi's in Bi₂Se₃ by over half.", "The gradient at Pd is what is left of large parts that cancel. In our repeats of gradients over 0.3 × 10²¹ V/m² that passed our other checks, our DFT code's and VASP's sizes differed by over a quarter at 3 of 36 sites of Pd and 12 of 55 of Pt."], "caution": "Some of these results are doubtful; see the notes after them.", "values": {"sites": {"Sc": {"Vzz_1e21_V_per_m2": -1.93, "asymmetry": 0.02, "Vzz_axis": "along c (towards a neighbouring Si)", "isotope": "45Sc", "quadrupole_coupling_size_MHz": 10.3, "highest_NQR_line_MHz": 2.2}, "Hf": {"Vzz_1e21_V_per_m2": 10.5, "asymmetry": 0.91, "isotope": "177Hf", "quadrupole_coupling_size_MHz": 854, "highest_NQR_line_MHz": 167}, "Pd": {"Vzz_1e21_V_per_m2": -3.82, "asymmetry": 0.23, "isotope": "105Pd", "quadrupole_coupling_size_MHz": 60.9, "highest_NQR_line_MHz": 18.1}, "Si1": {"Vzz_1e21_V_per_m2": 3.28, "asymmetry": 0.59}, "Si2": {"Vzz_1e21_V_per_m2": -1.96, "asymmetry": 0.01}}}, "structure": {"cell": {"a": 3.946, "b": 6.855, "c": 13.066}, "sites": [["Sc", "2a", 0, 0, 0], ["Hf", "4j", 0.5, 0, 0.3784], ["Pd", "8l", 0, 0.2971, 0.3272], ["Si", "4h", 0, 0.1798, 0.5], ["Si", "4i", 0, 0, 0.2174]], "relaxed_in": "r²SCAN", "starting_structure": "a calculated one from the Open Quantum Materials Database"}, "ground_state": {"method": "r²SCAN", "program": "our DFT code", "energy_above_hull_meV_per_atom": 23, "magnetic_order": "none"}, "notes_on_the_results": {"notes": ["At Hf, Pd, Si1 and Si2, a coarser mesh of k-points may change the gradient by up to a quarter, or by 0.04 × 10²¹ V/m² where it is small.", "Where the asymmetry is near 1, Vzz's sign and axis say little."]}, "run_times": {"this_property": ["Our DFT code, r²SCAN single point with electric field gradients (11 atoms, 1,080 k-points): 14 s on 16 vCPUs (AMD EPYC).", "Our DFT code, r²SCAN single point with electric field gradients (11 atoms, 540 k-points): 30 s on 4 vCPUs (AMD EPYC).", "Together these used 5.7 vCPU-minutes."]}}